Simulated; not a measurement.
{"formula": "CrV2O6", "space_group": "P-1", "property": "refractive index and optical absorption", "method": {"name": "r²SCAN+U by independent particles, moved to HSE06's gap, without excitons, local fields, phonons or spin–orbit coupling", "program": "dft", "known_error": "We have no test on magnets, and in our tests on 54 other crystals with direct gaps over 1.2 eV, it missed the refractive index measured below the gap by 3% on average."}, "notes": ["Those differ slightly, which adds to the error of any difference between the runs, and can by itself fail a check.", "The onsets share the error of HSE06's gap. In our tests on 44 magnetic insulators of 3d metals, HSE06 missed the measured gap, mostly an edge of absorption, by 0.7 eV on average, and was usually too wide.", "Coordinates of k are in the reciprocal axes of the conventional cell.", "The remaining notes are on the crystal's structure and ground state.", "In our tests on oxides, the gap in r²SCAN with a U missed measured ones by 0.5 eV on average, and was about as often too wide as too narrow.", "r²SCAN+U can choose the wrong magnetic order, or give one to a crystal that really has none.", "With a U, an order of the d orbitals can distort a crystal far more than it really does."], "caution": "Some of these results are doubtful; see the notes after them.", "structure": {"cell": {"a": 5.129, "b": 6.424, "c": 7.857, "alpha": 65.9, "beta": 81.44, "gamma": 72.57}, "sites": [["Cr", "2i", 0.0019, 0.2616, 0.0038], ["V", "2i", 0.4292, 0.0375, 0.7064], ["V", "2i", 0.4599, 0.5428, 0.688], ["O", "2i", 0.188, 0.5116, 0.877], ["O", "2i", 0.1959, 0.0164, 0.8884], ["O", "2i", 0.2562, 0.5888, 0.196], ["O", "2i", 0.2632, 0.0904, 0.203], ["O", "2i", 0.337, 0.8755, 0.6078], ["O", "2i", 0.3733, 0.3499, 0.5838]], "relaxed_in": "r²SCAN+U (U = 1 eV on Cr and 1 eV on V)", "starting_structure": "a calculated one from the Alexandria database"}, "values": {"refractive_index_at_long_wavelengths": 2.23, "electronic_permittivity": 4.98, "refractive_index_at_589_nm": 2.38, "refractive_index_at_589_nm_by_polarisation": {"at 53° from b": 2.29, "at 36° from c": 2.36, "at 34° from a": 2.49}, "birefringence_at_long_wavelengths": 0.15, "birefringence_at_589_nm": 0.196, "abbe_number": null, "onset_of_direct_absorption_at_1_per_μm_eV": 2.59, "onset_above_band_gap_eV": 0.02, "onset_of_direct_absorption_at_10_per_μm_eV": 2.88, "direct_absorption_at_589_nm_per_μm": 0, "efficiency_of_an_ideal_solar_cell_0.5_μm_thick_by_direct_absorption_percent": 10.6}, "ground_state": {"method": "r²SCAN+U", "program": "dft", "energy_above_hull_meV_per_atom": 49, "magnetic_order": "ferromagnetic"}, "notes_on_the_results": {"notes": ["Every transition is moved up by 1.35 eV, which makes the least direct gap 2.58 eV, as in HSE06. That is also its band gap, to within 0.02 eV.", "The transition across r²SCAN+U's least direct gap, at a point near k = (−0.24, 0.34, 0.01), is weak: its Kane energy 2|p|²/m is 0.09 eV, as a mean over polarisations. The first transition at that point whose mean Kane energy is 1 eV or more lies 2.97 eV higher.", "Some polarisation reaches 1 per μm at 2.58 eV, and at 2.76 eV all of them do, a spread of 0.18 eV. The first polarisation lies at 29° from c and the last at 53° from a, 89° apart.", "Up to 10 eV, the mean ε₂, smoothed by 0.1 eV, has peaks of 1.8 at 3.0 eV, 2.8 at 4.1 eV, 5.8 at 7.6 eV and 5.8 at 8.4 eV.", "The mean index rises by 0.2377 from 656 to 486 nm, for an Abbe number of 5.8, which doesn't count, since the crystal absorbs at or near those wavelengths.", "The mean indices, the absorption, its onsets and the efficiency are from n and k averaged over the three principal polarisations, whose permittivities are the eigenvalues of the complex tensor. The electronic permittivity is the mean of those eigenvalues in the static limit, and so needn't be the mean index squared.", "Sunlight (AM1.5G) offers 5.3 mA/cm² above the band gap of 2.57 eV, of which a film 500 nm thick on a mirror, with no reflection at its front, absorbs 5.1. With only the radiative loss of a perfect absorber with that gap, a film's efficiency would be 10.6%. That is as uncertain as the absorption near the edge.", "The shift exceeds the gap that it corrects, so the strength of the absorption near the edge is uncertain. Where that absorption is strong, the index is uncertain too, even at long wavelengths. In a magnet one shift for all transitions is crude, and those within an ion's own shell, which colour many such crystals, are missing.", "The remaining notes are on the crystal's structure and ground state.", "The crystal's relaxation began in space group C2/m with 9 atoms in the primitive cell, and didn't keep that symmetry.", "Another structure of this formula, one built by analogy with a form of CrTa₂O₆, in space group Pc, lies 19 meV per atom below the crystal."]}, "run_times": {"this_property": ["HSE06 single point with band energies (18 atoms, 36 k-points, bands at 11 k-points, spin-polarised): 2.2 min on 16 vCPUs (Intel Xeon).", "PBEsol+U single point (18 atoms, 18 k-points, spin-polarised): 6 s on 4 vCPUs (Intel Xeon).", "PBEsol+U single point (18 atoms, 18 k-points, spin-polarised): 11 s on 16 vCPUs (Intel Xeon).", "PBEsol+U search for the lowest filling of the orbitals (18 atoms, 18 k-points, spin-polarised, light settings): 39 s on 4 vCPUs (Intel Xeon).", "HSE06 single point with band energies (18 atoms, 36 k-points, bands at 11 k-points, spin-polarised): 8.8 min on 16 vCPUs (Intel Xeon).", "r²SCAN+U single point with independent-particle optics, 2 runs (18 atoms, 180 k-points, spin-polarised): 73 s (1 k-point for the optics, 53 empty bands) and 22 min (81 empty bands, k·p interpolation between the k-points) on 16 vCPUs (Intel Xeon).", "Together these used 9.2 vCPU-hours."]}}